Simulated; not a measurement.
{"formula": "Sr2PdAl3", "space_group": "R-3m", "property": "plasma frequency and Fermi velocity", "method": {"name": "r²SCAN", "program": "The DFT code and BoltzTraP2 26.3.1", "known_error": "In our tests on 28 metals, its plasma frequencies missed the measured ones by 13% in the median and were mostly too high, most of all in the magnets Fe and FeSn, at 1.7 and 2.6 times the measured."}, "notes": ["BoltzTraP2 interpolated the bands from 417 irreducible k-points. The sums over the Fermi surface are at 300 K, without spin–orbit coupling. The plasma frequency is Drude's, unscreened. All electrons are taken to have one mean free path λ, which isn't calculated. Correlations that make electrons heavier are left out."], "values": {"plasma_frequency_eV": 4.75, "rms_fermi_velocity_1e5_m_per_s": 6.16, "resistivity_times_mean_free_path_1e-16_ohm_m2": 14.4, "lowest_plasma_frequency_eV": 4.43, "highest_plasma_frequency_eV": 4.9, "resistivity_times_mean_free_path_along_best_axis_1e-16_ohm_m2": 13.7, "resistivity_times_mean_free_path_along_worst_axis_1e-16_ohm_m2": 16.3}, "structure": {"cell": {"a": 5.708, "c": 14.237}, "sites": [["Sr", "6c", 0, 0, 0.3744], ["Pd", "3a", 0, 0, 0], ["Al", "9d", 0.5, 0, 0.5]], "relaxed_in": "r²SCAN", "starting_structure": "a calculated one from the Alexandria database"}, "ground_state": {"method": "r²SCAN", "program": "dft", "energy_above_hull_meV_per_atom": 98, "magnetic_order": "none"}, "notes_on_the_results": {"notes": ["The plasma frequency is 4.90 eV in the ab plane and 4.43 along c, with a root mean square of 4.75. On their own k-mesh, these sums have 0.51 states per eV and atom at the Fermi level.", "The resistivity times λ is 13.7 × 10⁻¹⁶ Ω m² in the ab plane and 16.3 along c, with a harmonic mean of 14.4.", "The remaining notes are on the crystal's structure and ground state.", "Another structure of this formula, one from Alexandria in space group P6_3/mmc, lies 37 meV per atom below the crystal."]}, "run_times": {"this_property": ["r²SCAN single point with band energies, 2 runs (6 atoms, 7×7×7 k-mesh): 5 s (bands at 65 k-points) and 15 s (bands at 189 k-points) on 4 vCPUs.", "r²SCAN single point with band energies, 3 runs (6 atoms, 7×7×7 k-mesh): from 4 s (bands at 417 k-points) to 8 s (bands at 320 k-points) on 16 vCPUs, summing to 17 s.", "BoltzTraP2, band interpolation and Boltzmann transport, 3 runs (6 atoms, 5 bands): from 7 s (65 irreducible k-points) to 8 s (417 irreducible k-points) on 4 vCPUs (AMD EPYC), summing to 22 s.", "Together these used 7.3 vCPU-minutes."]}}